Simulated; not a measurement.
{"formula": "ZrTiCu", "space_group": "I4mm", "property": "orbital make-up of the electronic states", "method": {"name": "r²SCAN, with Löwdin's projections of the states", "program": "our DFT code", "known_error": "In our tests on 61 crystals, our DFT code and VASP agreed within 0.05 eV on a centre and 1 point on a share nine times in ten, but another choice of orbitals often changes a share by 10 to 60% of itself, and typically moves a centre by 0.1 eV, or by 0.3 for an early metal's d and 0.7 for a metal's p."}, "notes": ["Our DFT code projects the states on free atoms' orbitals, made orthogonal by Löwdin's method, and our own script averages over energy, so counts and shares are approximate.", "A shell's centre is the mean energy of the middle 80% of its filled states, over all its element's atoms, and its marks are the means around their 10% and 90% points. Its count includes its share of the bonds, so a formally empty shell has one too.", "Energies are from the Fermi level, and states are counted down to −12 eV, or −17 for Zr 4d and Ti 3d. A shell may have gaps between its marks, so its centre is a mean and needn't be a level. Weight in a distant band can pull a mark far out, and the centre too.", "Densities of states are of both spins, and are converged to about 5%, except beside narrow peaks and in dips. Those at the Fermi level are averaged over about 0.1 eV, so beside a steep edge they take in its tail.", "The rest of the states lies in shells that aren't named, such as most elements' outer s, or in no orbital, as between the atoms. Most metals' empty p shells aren't projected on, so their neighbours' counts and shares take in part of that weight."], "caution": "The crystal's structure or ground state is in some doubt; see the notes after the results.", "values": {"filled_shells": {"Zr 4d": {"electrons_per_atom": 3.3, "centre_eV": -1.66, "lower_mark_eV": -4.0, "upper_mark_eV": -0.6}, "Ti 3d": {"electrons_per_atom": 2.9, "centre_eV": -1.55, "lower_mark_eV": -3.9, "upper_mark_eV": -0.5}, "Cu 3d": {"electrons_per_atom": 9.6, "centre_eV": -3.61, "lower_mark_eV": -4.1, "upper_mark_eV": -2.7}}, "states_at_the_fermi_level_per_eV_per_atom": 0.49, "mean_states_per_eV_per_atom_in_ranges_from_the_fermi_level": {"−1.5 to 0 eV": 1.04, "−0.3 to 0 eV": 0.41, "0 to 0.3 eV": 0.79, "0 to 1.5 eV": 1.29}, "shares_at_the_fermi_level_percent": {"Ti 3d": 36, "Zr 4d": 31, "Cu 3d": 5, "the rest": 28}, "states_at_the_fermi_level_per_eV_per_atom_of_its_element": {"Zr 4d": 0.46, "Ti 3d": 0.53, "Cu 3d": 0.068}}, "structure": {"cell": {"a": 3.075, "c": 10.921}, "sites": [["Zr", "2a", 0, 0, 0], ["Ti", "2a", 0, 0, 0.3135], ["Cu", "2a", 0, 0, 0.6794]], "relaxed_in": "r²SCAN", "starting_structure": "a calculated one from the Materials Project"}, "ground_state": {"method": "r²SCAN", "program": "our DFT code", "energy_above_hull_meV_per_atom": 16, "magnetic_order": "none"}, "notes_on_the_results": {"notes": ["Within 1.5 eV of the Fermi level the density of states, per eV and atom and averaged over about 0.1 eV, is highest (2.13) at +1.40 eV. Within 1.5 eV of the Fermi level it is lowest (0.41) at −0.20 eV.", "The remaining notes are on the crystal's structure and ground state.", "Another structure of this formula, one from OQMD in space group P4/nmm, lies 7 meV per atom below the crystal."]}, "run_times": {"this_property": ["Our DFT code, r²SCAN single point with density of states (3 atoms, 12×12×12 k-mesh, 22×22×22 k-mesh for the density of states): 44 s on 4 vCPUs (Intel Xeon)."]}}